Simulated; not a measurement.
{"formula": "Ni6SnSi", "space_group": "P4/mmm", "property": "Mössbauer parameters", "of": {"nucleus": "119Sn"}, "method": {"name": "r²SCAN", "program": "dft", "known_error": "In our tests its isomer shifts missed 27 measured ones by 0.12 mm/s on average, and its splittings were typically a quarter off, and too large for tin(II)."}, "notes": ["The parameters are for atoms at rest. Velocities are for the γ ray of 23.87 keV. The splitting has the sign of eQVzz, for the excited level's tabulated quadrupole moment Q of −132 mb (Stone, IAEA, INDC(NDS)-0833, 2021).", "The hyperfine field rests on the calculated magnetic order, leaves out its orbital and dipolar parts, and isn't given as a value. At Sb in Pd₂MnSb it was 15% too large (Phys. Rev. C 13, OSTI 7362589).", "The isomer shift is against CaSnO₃ or SnO₂, from the density at the nucleus by a straight line that is fitted to the measured shifts of 27 sites. How well it ranks similar crystals hasn't been tested.", "Spin–orbit coupling is left out, which can move the gradients at and beside Sn. In our tests it moved some heavy elements' by next to nothing, and Bi's in Bi₂Se₃ by over half.", "The gradients are those of the magnetic state, whose order, uneven filling of the orbitals or slight distortion can give a site a gradient or an asymmetry that the structure's symmetry forbids."], "caution": "The crystal's structure or ground state is in some doubt; see the notes after the results.", "structure": {"cell": {"a": 3.595, "c": 7.105}, "sites": [["Ni", "1a", 0, 0, 0], ["Ni", "1b", 0, 0, 0.5], ["Ni", "4i", 0, 0.5, 0.2704], ["Sn", "1c", 0.5, 0.5, 0], ["Si", "1d", 0.5, 0.5, 0.5]], "relaxed_in": "r²SCAN", "starting_structure": "a calculated one, made by putting other elements into a structure from the Materials Project or the Crystallography Open Database and relaxing it with the learned potential PET-OMat"}, "values": {"sites": {"Sn": {"isomer_shift_mm_per_s": 1.45, "quadrupole_splitting_mm_per_s": -0.29, "Vzz_1e21_V_per_m2": 3.54, "asymmetry": 0, "Vzz_axis": "along c", "contact_hyperfine_field_T": null}}}, "ground_state": {"method": "r²SCAN", "program": "dft", "energy_above_hull_meV_per_atom": 15, "magnetic_order": "ferromagnetic", "kind_of_order_is_decided_in_this_method": false}, "notes_on_the_results": {"notes": ["At Sn the calculation gives a contact hyperfine field of −1.4 T, counted as positive along the crystal's net spin moment.", "By Löwdin's projections, Sn's valence shell holds 1.47 s and 3.01 p electrons, of which the p orbital along the axis of Vzz holds 0.99 electrons, and the two across it 1.01 each on average. These counts move charge from anions to cations, so they compare only between sites with like neighbours, and to about 0.03 electron. In our tests an imbalance of under 0.2 electron followed the gradient poorly. In a few test crystals an s electron was worth about +3.6 mm/s of shift, and a p electron −0.4.", "The remaining notes are on the crystal's structure and ground state.", "The magnetic order is undecided, since the lowest states are too close to rank with confidence. DFT often gives a metal weak moments that the real one lacks, so this one's may not be real."]}, "run_times": {"this_property": ["r²SCAN single point with electric field gradients, 2 runs (8 atoms, spin-polarised): 61 s (1,944 k-points) and 71 s (4,096 k-points) on 16 vCPUs (AMD EPYC).", "r²SCAN single point (8 atoms, 968 k-points, spin-polarised): 1.7 min on 4 vCPUs (AMD EPYC).", "Together these used 42 vCPU-minutes."]}}